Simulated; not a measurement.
{"formula": "K2IrBr4F2", "space_group": "C2/m", "property": "relaxed structure and formation energy", "method": {"name": "r²SCAN+rVV10", "program": "Our DFT code, and our DFT code for spin–orbit coupling, in r²SCAN's locally collinear form"}, "notes": ["A learned potential took the relaxation's first steps, and DFT finished it. No distortion of lower symmetry was looked for, except any that an order of spins or orbitals brings, so the crystal may be unstable against one.", "The values with spin–orbit coupling rest on a further run, with no atom moved and the spins started along c. All the others leave it out. In our tests on six compounds, our DFT code and VASP differed by 0.01 eV per atom on average in the coupling's effect on the formation energy.", "The hull is built from a list of measured and predicted phases of these elements, in the same method. Most of those were relaxed by a learned potential and then loosely by DFT, which in a few left the potential's cell as it was.", "In our tests the cohesive energies of 22 transition metals missed by 0.4 eV per atom on average, and a compound carries its elements' errors in proportion.", "A label such as Br1 counts that element's sites, in the structure's order.", "The formation energy is relative to bcc K, fcc Ir, solid Br₂ and F₂ molecules.", "Our list of phases has no other structure of this formula, so none was compared.", "Its gap is called direct or indirect in the zone of the magnetic cell, which is twice as large as the crystal's primitive cell and folds its bands.", "Without a U, the gap in r²SCAN+rVV10 of a compound with moments on an open d shell can be several times too narrow.", "The magnetic orders were compared without spin–orbit coupling, which is strong on Ir, and can change which is lowest.", "r²SCAN+rVV10 can choose the wrong magnetic order, or give one to a crystal that really has none."], "caution": "Some of these results are doubtful; see the notes after them.", "structure": {"cell": {"a": 9.204, "b": 10.679, "c": 6.518, "beta": 134.24}, "sites": [["K", "4h", 0, 0.1919, 0.5], ["Ir", "2a", 0, 0, 0], ["Br", "4g", 0, 0.2335, 0], ["Br", "4i", 0.3165, 0, 0.507], ["F", "4i", 0.1461, 0, 0.8818]], "relaxed_in": "r²SCAN+rVV10", "before_relaxation": {"source": "a calculated one from the Alexandria database", "space_group": "C2/m", "cell": {"a": 11.853, "b": 7.466, "c": 7.229, "beta": 126.92}, "sites": [["K", "4i", 0.2523, 0, 0.8105], ["Ir", "2a", 0, 0, 0], ["Br", "8j", 0.0406, 0.2366, 0.2773], ["F", "4i", 0.2019, 0, 0.1299]]}}, "values": {"formation_energy_eV_per_atom": -1.517, "energy_above_hull_meV_per_atom": 26, "cohesive_energy_eV_per_atom": 3.42, "band_gap_eV": 0.36, "gap_is_direct": false, "least_direct_gap_eV": 0.38, "density_g_per_cm3": 4.54, "volume_Å3_per_atom": 25.5, "magnetic_order": "antiferromagnetic", "kind_of_order_is_decided_in_this_method": false, "net_moment_μB_per_formula_unit": 0.0, "formation_energy_with_spin_orbit_eV_per_atom": -1.535, "band_gap_with_spin_orbit_eV": 0.47, "dimensions_of_bonding": 3, "is_polar": false, "nearest_neighbours_Å": {"Ir–F": 1.96, "Ir–Br": 2.44, "K–F": 2.74}, "neighbours": {"K": "2 F at 2.74 Å (83° apart) and 8 Br at 3.29 to 3.71 Å", "Ir": "2 F at 1.96 Å (180° apart) and 4 Br (2 at 2.44 and 2 at 2.49 Å) [IrF₂Br₄ octahedron]", "Br1": "1 Ir at 2.49 Å and 4 K (2 at 3.29 and 2 at 3.39 Å)", "Br2": "1 Ir at 2.44 Å and 4 K (2 at 3.54 and 2 at 3.71 Å)", "F": "1 Ir at 1.96 Å and 2 K at 2.74 Å"}, "shortest_distances_of_other_pairs_Å": {"K–Ir": 3.85}, "lowest_mixture_of_other_formulas": [{"formula": "K2IrBr6", "space_group": "P4/mnc", "share_of_atoms": 0.667, "formation_energy_eV_per_atom": -1.089, "structure_is_by_analogy": true}, {"formula": "K2IrF6", "space_group": "P-3m1", "share_of_atoms": 0.333, "formation_energy_eV_per_atom": -2.453, "structure_is_from": "the Materials Project"}], "energy_above_that_mixture_meV_per_atom": 26}, "notes_on_the_results": {"notes": ["The magnetic order is undecided, since the orders that were compared may have ended in different structures or states.", "The pattern of the opposed spins is in doubt, since the order that was lowest in rougher runs seems to lack a change of structure by which the ground state gained.", "Against the structure on which the magnetic orders were first compared, the lowest one's relaxation strains the crystal by up to 8.0% and shifts atoms by up to 0.43 Å.", "Spin–orbit coupling takes its largest spin moment from 0.45 to 0.15 μB.", "The two runs' gaps are 0.49 eV with the coupling and 0.39 eV without it, and the gap that is given adds that change to the ground state's own. With the coupling, single spins ended up to 89° from their starting order and axis, so its changes include that.", "With spin–orbit coupling, Ir's spin density can point many ways within each atom, and r²SCAN has no unique form for that. The run with it takes the locally collinear form, which follows the spin's direction at each point. The gap and Ir's spin can depend strongly on that choice, and on the code. The projected form, which is our DFT code's default and takes only the spin along one axis, tends to give narrower gaps, and the multicollinear form wider ones. None is known to be the most accurate. We haven't tested this form's energies or densities of states against another code."], "on_the_method": {"known_error": "On compounds with a large volume per atom in our tests, it missed measured formation enthalpies by 0.06 eV per atom and volumes by 1.7% on average. Its competing phases and elements may have used any of our builds. Put on one zero, their energies agreed within 0.13 meV per atom in nine of ten, but about one magnetic run in fifty ended in another state."}}, "run_times": {"relaxation_and_ground_state": ["The learned potential PET-MAD, first guess at the structure, which DFT may not use (9 atoms): 8 s on 4 vCPUs (AMD EPYC).", "Our DFT code, r²SCAN+rVV10 single point, 2 runs (9 atoms): 9 s (96 k-points, light settings) and 14 s (48 k-points, spin-polarised) on 4 vCPUs (Intel Xeon).", "Our DFT code, r²SCAN+rVV10 single point, 15 runs (spin-polarised): from 4 s (9 atoms, 100 k-points, light settings) to 23 s (18 atoms, 96 k-points) on 16 vCPUs, summing to 2.7 min.", "Our DFT code, r²SCAN+rVV10 relaxation, 4 runs (spin-polarised): from 8 s (18 atoms, 48 k-points, 2 steps) to 41 s (18 atoms, 48 k-points, 7 steps) on 16 vCPUs, summing to 92 s.", "Our DFT code, r²SCAN+rVV10 single point with band energies, 2 runs (18 atoms, 96 k-points, spin-polarised): 30 s (bands at 14 k-points) and 37 s (bands at 133 k-points) on 16 vCPUs (Intel Xeon).", "Our DFT code, r²SCAN+rVV10 single point with band energies (18 atoms, 32 k-points, bands at 13 k-points, spin-polarised): 13 s on 16 vCPUs (Intel Xeon).", "Our DFT code, r²SCAN+rVV10+SOC single point with band energies (18 atoms, 32 k-points, bands at 13 k-points, with a search for the band edges over many further k-points): 5.3 min on 16 vCPUs (Intel Xeon).", "Together these used 2.9 vCPU-hours."]}}